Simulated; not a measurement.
{"formula": "As2Se3", "space_group": "C2/m", "property": "point defect", "of": {"defect": "F on Se's site", "site": ["Se", "4i", 0.2728, 0, 0.3346]}, "method": {"name": "DD-RSH-CAM supercell at one k-point, with the atoms relaxed from where r²SCAN+rVV10 left them after a search in PBEsol, and corrected for its size, with r²SCAN+rVV10's changes of energy in a larger supercell of 100 atoms", "program": "VASP 6.6.1, with our DFT code for the band gap and the permittivities, and pydefect 0.10.1 for the correction", "known_error": "Seventeen donors' levels were 0.19 eV from measured ones on average, but the six deeper than 0.1 eV were 0.4 off and the worst 1.7; those tests had no larger supercell and no relaxation in the hybrid."}, "notes": ["Only the nearest neighbours are listed, so longer bonds may be left out. An element's sites are numbered in the order in which the structure lists them.", "The remaining notes are on the crystal's structure and ground state.", "The measured crystal that matches it was made under high pressure, and may be only metastable at normal pressure.", "A real form can lie above another if it is made at high pressure or temperature. DFT can also misrank two forms, as r²SCAN puts rutile above anatase, and hcp Co above bcc."], "caution": "The crystal's structure or ground state is in some doubt; see the notes after the results.", "structure": {"cell": {"a": 13.679, "b": 3.734, "c": 9.503, "beta": 94.74}, "sites": [["As", "4i", 0.1154, 0, 0.4328], ["As", "4i", 0.2955, 0, 0.8623], ["Se", "4i", 0.1309, 0, 0.9661], ["Se", "4i", 0.2728, 0, 0.3346], ["Se", "4i", 0.4665, 0, 0.7111]], "relaxed_in": "r²SCAN+rVV10", "starting_structure": "a measured one from the Crystallography Open Database"}, "values": {"host_band_gap_eV": 0.89, "stable_charges": [1, -1], "transition_levels": [{"charges": "+1/-1", "above_valence_band_eV": 0.66, "below_conduction_band_eV": 0.22}]}, "ground_state": {"method": "r²SCAN+rVV10", "program": "our DFT code", "energy_above_hull_meV_per_atom": 14, "magnetic_order": "none"}, "notes_on_the_results": {"notes": ["Charges from +1 to −1 were calculated, in a supercell of 50 atoms whose images lie 9.5 Å apart. There, at one mean-value k-point, away from Γ, VASP relaxed 27 defect structures with PBEsol, and then, with r²SCAN+rVV10, the best at each charge that the defect held. A relaxation stops, often at its first step in the second functional, once it is predicted to gain under 4 meV more in the first or 8 meV in the second, and that gain is counted. One that runs out of steps may have up to 50 meV left. The size correction (after Kumagai and Oba) uses a static permittivity of 13 to 99 by axis. Each of three sites of Se had its own search through the charges. The numbers here are for the site Se2, on which the defect costs least in r²SCAN+rVV10, to within 0.05 eV, at a charge of −1.", "VASP then relaxed the perfect cell and three of the defect's structures in DD-RSH-CAM, on the same lattice but without dispersion forces. The perfect cell's atoms moved by up to 0.05 Å, which gained 0.20 eV, and the defect's structures were given the same moves beforehand. The valence-band top is the perfect cell's highest level, moved by r²SCAN's step from its k-point to the true top. The gap of 0.89 eV is DD-RSH-CAM's by our DFT code on r²SCAN's structure, less the 0.08 eV by which relaxing narrowed it at the cell's k-point. DD-RSH-CAM's share of exact exchange falls from 100% at short range to 6% at long range, which is the inverse of the crystal's electronic permittivity, and is half way between at 0.4 Å.", "With r²SCAN+rVV10, VASP also relaxed the states that are stable or nearly so in a larger supercell, of 100 atoms whose images lie 13.7 Å apart, and corrected them likewise. That changed their energies by +0.05 eV at +1, −0.02 eV at 0 and −0.10 eV at −1. DD-RSH-CAM wasn't run in that cell, and its energies at those charges are given the same changes.", "As the Fermi level rises through the gap, the defect's charge goes from +1 to −1. (+1/−1) lies 0.66 eV above the valence-band top and 0.22 eV below the conduction-band bottom. It takes more than one electron at once (negative U), and there the charge 0 lies 0.22 eV higher by a hydrogen-like estimate.", "Counting from the valence-band top, the study from r²SCAN+rVV10's energies, in HSE06's gap of 1.1 eV, has (+1/−1) at 0.63 eV. That puts (+1/−1) 0.43 eV below HSE06's conduction-band bottom.", "At a charge of +1, it has 1 As at 1.77 Å, where Se had 3 As at 2.39 to 2.74 Å, and lies 0.9 Å off the site. At a charge of −1, it has 2 As at 1.82 to 2.75 Å, where Se had 3 As at 2.39 to 2.74 Å, and lies 0.8 Å off the site.", "The defect's own relaxation in DD-RSH-CAM gained 0.04 eV at +1, 0.09 eV at 0 and 0.12 eV at −1.", "The levels on the other sites are only for information, and are from r²SCAN+rVV10's energies in the first supercell, counted from HSE06's valence-band top. On Se3 it costs 0.10 eV more in mid-gap, and has (+1/−1) at 0.75 eV. On Se1 it costs 0.05 eV more in mid-gap, and has (+1/−1) at 0.72 eV.", "The remaining notes are on the crystal's structure and ground state.", "The crystal lies 14 meV per atom above another structure of this formula, a measured one (COD 9011471) in space group P2_1/c, whose strongest bonds, judged by their lengths, form layers.", "At its size, the gap in r²SCAN+rVV10 is typically 20 to 40% too narrow, by our tests, and can be under half the real one."]}, "run_times": {"this_property": ["Our DFT code, r²SCAN DFPT permittivity and Born charges with their ground state (10 atoms, 108 k-points, 450-point k-mesh for the density and further k-points of its own for the field's response): 2.3 min on 16 vCPUs (AMD EPYC).", "Our DFT code, RPA@r²SCAN dielectric matrix at one q-point with its ground state (10 atoms, 3 k-points, 1,009 empty bands, 150 eV screening cutoff): 18 s on 16 vCPUs (AMD EPYC).", "Our DFT code, DD-RSH-CAM single point (10 atoms, 81 k-points): 1.9 min on 16 vCPUs (AMD EPYC).", "Our DFT code, DD-RSH-CAM's screened stand-in single point with band energies (10 atoms, 81 k-points, bands at 11 k-points): 4.8 min on 16 vCPUs (AMD EPYC).", "Our DFT code, r²SCAN single point, 2 runs (10 atoms): 6 s (40 k-points) and 14 s (160 k-points) on 4 vCPUs (AMD EPYC).", "Our DFT code, r²SCAN single point with band energies, 2 runs (10 atoms, 108 k-points): 7 s (bands at 67 k-points) and 11 s (bands at 157 k-points) on 16 vCPUs (AMD EPYC).", "Our DFT code, r²SCAN single point with band energies, 5 runs (10 atoms): from 9 s (108 k-points, bands at 10 k-points) to 18 s (108 k-points, bands at 55 k-points) on 4 vCPUs (AMD EPYC), summing to 65 s.", "Our DFT code, HSE06 single point with band energies (10 atoms, 81 k-points, bands at 13 k-points): 4.7 min on 16 vCPUs (AMD EPYC).", "Our DFT code, r²SCAN DFPT Γ-point phonons, permittivity and Born charges with their ground state (10 atoms, 108 k-points, 450-point k-mesh for the density and further k-points of its own for the field's response): 3.0 min on 16 vCPUs (AMD EPYC).", "pydefect, finite-size charge corrections, 28 runs: 2 to 4 s each on 4 vCPUs, summing to 75 s.", "Its runs, timed or not, include those on the perfect crystal, and the semilocal search for the defect's structures."]}}